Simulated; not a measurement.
{"material": "amorphous SiO₂/largely crystalline HfO₂ with an oxide layer of 75% Li and 25% W", "family": "dipole layers between amorphous silica and largely crystalline hafnia", "design": {"dopant": "Li", "codopant": "W", "share": 25}, "added_cations_1e14_per_cm2": {"Li": 5.44, "W": 1.81}, "method": "Learned potentials made this structure. NEP89 quenched the two films, and PET-MAD relaxed them, and then, with every mass set to 25 u, melted the middle of the stack at 5000 K, held it at 3200 K for 4.5 ps, cooled it to 1400 K in 9 ps and then to 100 K, and relaxed it. r²SCAN at 500 eV (PAW, Γ point, dipole correction) then relaxed it for up to 12 steps, towards 0.12 eV/Å. Atoms tagged 0 stayed where the potentials put them, and those tagged 2 moved as one body. The undoped stacks' and crystalline oxides' values were calculated beforehand in the DFT code, with the same PAW files. A threshold shift is the vacuum step of a blank, which is the same stack with a layer of HfO₂, less this stack's.", "check_against_measurements": "This method missed its check: for six elements, differences between mean shifts were 0.32 V off, where 0.25 was allowed and predicting no change gives 0.44. That supports a large change's direction, and not its size. The other quantities are unchecked. No measured shift was compared for Li. No measured shift was compared for W.", "limits": "There is no silicon channel, gate metal or fixed charge, and the layer was put at the interface by hand. The potentials have no explicit long-range electrostatics. PET-MAD's energies favour large dipoles more than r²SCAN's do, so it probably exaggerates differences between layers. The slab's free faces can set its gap. The melt's height is fixed by an assumed volume for each oxide, which the added thickness mostly repeats.", "note": "This is one small glass. Its step scatters from glass to glass by 0.6 to 1.2 V, depending on the layer, so only the mean of many is a prediction. A state's shares are as the DFT code divides it among the atoms, and another division would give other shares.", "zero_of_the_shifts": "The blank only adds HfO₂ to HfO₂, which should shift nothing, yet its vacuum step lies 0.26 ± 0.05 V from that of the stack with no layer, for an unknown cause. So the zero of these shifts is unsure by about that much, and those from the blank were mostly more negative than the measured ones.", "threshold_shift_of_all_cells_V": {"mean": -0.741, "standard_error": 0.079, "cells": 127, "mean_from_the_stack_with_no_layer": -0.474}, "r2SCAN": {"vacuum_step_hafnia_less_silica_eV": -0.318, "slab_gap_eV": 3.488, "highest_filled_state_shares": {"O": 0.95, "Si": 0.0, "Hf": 0.04, "W": 0.0, "Li": 0.0}, "lowest_empty_state_shares": {"O": 0.4, "Si": 0.0, "Hf": 0.1, "W": 0.49, "Li": 0.01}, "threshold_shift_V": -0.973, "largest_force_left_eV_per_angstrom": 0.299, "dopants": {"Li": {"effective_coordination_number": 3.57, "oxygen_bond_angstrom": 1.968, "share_of_its_oxygens_on_Si": 0.42, "share_of_its_oxygens_on_Hf": 0.89}, "W": {"effective_coordination_number": 4.48, "oxygen_bond_angstrom": 1.838, "share_of_its_oxygens_on_Si": 0.0, "share_of_its_oxygens_on_Hf": 0.9}}, "Si_O_Si_bridges": 43, "oxygens_on_one_Si": 10, "O_O_bonds": 0}, "structure_from_the_learned_potentials": {"cell_angstrom": [10.5, 10.5, 28.0], "elements": "O Si O Si O O O Si Si Si Si O O O O O O O Si O O O O O O O O Si Si O O O Si Si Si Si O O O O O Si O Si Si O O Si O O O Si Si Si O O Si O O O O O O O O O O Si Si O O Si O O O Hf Hf O O O O Hf Hf O O Hf O O O Hf Hf O Hf O O O O O O Hf Hf Hf O Hf Hf O O O O O O O O O Hf Hf Hf O O O O Hf Hf O O O Hf O O Hf O Hf Hf O Hf O O O O Hf O O O O O W Li O W O O Li O Li Li O O O Li Li O", "tags": "00011100100010000111001100100010110000110000111000011111110011111011111012211122112222122111112111222211121111111112222122222211112121212212222211111111111111111", "positions_angstrom": [[5.39, 8.342, 5.82], [2.246, 3.444, 5.903], [2.34, 6.485, 7.888], [2.563, 9.213, 11.314], [9.144, 5.21, 10.708], [9.992, 0.981, 12.216], [1.194, 2.421, 5.186], [0.856, 8.887, 6.402], [7.904, 4.352, 10.065], [4.861, 2.137, 6.518], [2.404, 6.354, 6.258], [0.125, 1.775, 7.511], [9.732, 9.504, 10.366], [1.341, 10.381, 5.964], [5.27, 7.155, 8.135], [6.27, 3.005, 6.53], [5.158, 4.375, 8.378], [3.574, 2.946, 10.395], [2.574, 1.728, 10.836], [9.125, 9.088, 12.931], [3.773, 2.955, 5.611], [7.704, 4.504, 8.414], [5.886, 9.155, 12.875], [6.097, 3.962, 13.524], [3.962, 6.274, 5.89], [1.108, 8.76, 7.999], [2.416, 8.214, 10.06], [6.443, 4.4, 7.383], [5.823, 9.786, 6.433], [7.312, 9.922, 5.844], [7.508, 0.233, 10.342], [1.628, 7.661, 5.663], [6.358, 5.244, 12.573], [7.191, 1.726, 10.88], [0.986, 2.712, 8.491], [5.941, 8.342, 8.991], [6.418, 5.698, 6.391], [5.719, 9.681, 8.062], [3.246, 0.212, 10.988], [1.165, 9.461, 12.078], [4.353, 1.982, 8.069], [0.433, 1.247, 6.007], [5.031, 0.62, 5.96], [8.786, 10.09, 6.397], [10.11, 9.866, 11.906], [5.275, 8.311, 10.458], [3.511, 8.435, 12.358], [1.553, 7.498, 8.901], [9.752, 8.802, 6.134], [9.444, 0.815, 5.545], [1.853, 4.984, 5.568], [10.06, 1.567, 15.783], [0.196, 5.184, 10.19], [5.067, 8.023, 12.048], [6.864, 1.495, 12.447], [0.058, 3.554, 13.196], [0.472, 2.005, 13.05], [5.945, 2.293, 10.034], [0.121, 3.906, 9.138], [8.699, 10.322, 8.012], [7.559, 8.317, 9.264], [6.632, 4.823, 10.978], [7.7, 5.967, 13.111], [0.338, 6.618, 9.457], [1.466, 1.709, 9.675], [2.088, 3.343, 7.502], [1.266, 5.162, 11.402], [8.402, 9.705, 9.459], [4.743, 3.005, 9.244], [8.324, 2.827, 10.514], [1.944, 1.984, 12.309], [5.295, 6.881, 6.533], [5.246, 6.464, 12.467], [7.732, 0.582, 22.81], [7.403, 9.332, 20.997], [1.384, 5.129, 13.435], [5.944, 2.478, 18.347], [2.888, 4.158, 14.301], [10.172, 0.586, 22.759], [4.875, 9.338, 20.8], [6.016, 7.682, 19.137], [10.385, 9.412, 18.247], [1.041, 4.081, 21.285], [2.481, 4.08, 22.812], [4.922, 7.586, 22.759], [8.877, 5.832, 22.385], [6.152, 4.259, 19.168], [7.731, 4.081, 22.814], [2.154, 2.331, 20.998], [9.68, 2.493, 18.752], [8.591, 7.478, 14.094], [3.266, 0.386, 18.435], [6.71, 2.135, 14.513], [8.552, 6.717, 18.405], [2.482, 0.58, 22.812], [1.311, 8.406, 16.878], [10.221, 6.199, 13.833], [9.034, 4.313, 19.064], [7.404, 2.333, 20.998], [3.626, 5.831, 22.387], [3.627, 9.33, 22.385], [6.291, 4.083, 21.287], [0.584, 0.724, 19.042], [7.334, 7.82, 17.115], [5.573, 9.603, 14.98], [2.154, 9.332, 20.997], [1.078, 3.661, 19.153], [8.484, 9.262, 18.147], [5.728, 2.834, 16.229], [2.699, 2.237, 16.252], [3.571, 5.643, 16.875], [5.841, 9.406, 17.018], [0.504, 7.525, 19.18], [6.819, 7.966, 15.036], [2.255, 2.134, 18.19], [1.04, 0.582, 21.286], [8.877, 2.332, 22.387], [10.172, 4.087, 22.756], [10.126, 2.339, 20.801], [3.752, 8.566, 15.486], [7.732, 7.581, 22.811], [1.041, 7.582, 21.284], [8.877, 9.331, 22.386], [2.481, 7.58, 22.81], [10.125, 9.341, 20.8], [10.125, 5.84, 20.8], [4.698, 9.541, 18.716], [8.713, 2.252, 15.118], [3.938, 3.305, 18.139], [3.875, 3.78, 16.007], [2.154, 5.83, 20.997], [5.022, 5.977, 18.534], [6.291, 7.582, 21.286], [5.942, 0.613, 19.174], [6.29, 0.581, 21.285], [6.235, 6.139, 17.069], [7.404, 5.831, 20.999], [10.172, 7.587, 22.756], [3.634, 7.728, 18.141], [3.626, 2.331, 22.387], [4.876, 2.337, 20.803], [4.921, 4.086, 22.758], [4.922, 0.583, 22.758], [4.875, 5.84, 20.802], [0.364, 5.604, 17.243], [2.752, 7.439, 16.419], [7.98, 0.258, 17.004], [0.2, 2.506, 16.983], [10.01, 5.857, 18.746], [0.674, 1.382, 14.539], [9.076, 7.558, 15.977], [9.185, 4.866, 12.806], [4.814, 0.924, 14.313], [2.863, 1.254, 14.689], [0.152, 6.646, 15.749], [7.901, 1.997, 18.006], [9.925, 0.137, 16.536], [7.208, 0.214, 14.96], [5.064, 0.512, 12.461], [7.573, 10.248, 13.04], [1.997, 6.551, 15.012]]}, "structure_after_r2SCAN": {"cell_angstrom": [10.5, 10.5, 28.0], "elements": "O Si O Si O O O Si Si Si Si O O O O O O O Si O O O O O O O O Si Si O O O Si Si Si Si O O O O O Si O Si Si O O Si O O O Si Si Si O O Si O O O O O O O O O O Si Si O O Si O O O Hf Hf O O O O Hf Hf O O Hf O O O Hf Hf O Hf O O O O O O Hf Hf Hf O Hf Hf O O O O O O O O O Hf Hf Hf O O O O Hf Hf O O O Hf O O Hf O Hf Hf O Hf O O O O Hf O O O O O W Li O W O O Li O Li Li O O O Li Li O", "tags": "00011100100010000111001100100010110000110000111000011111110011111011111012211122112222122111112111222211121111111112222122222211112121212212222211111111111111111", "positions_angstrom": [[5.39, 8.342, 5.82], [2.246, 3.444, 5.903], [2.34, 6.485, 7.888], [2.602, 9.189, 11.293], [9.081, 5.323, 10.598], [10.058, 0.961, 12.02], [1.194, 2.421, 5.186], [0.856, 8.887, 6.402], [7.902, 4.362, 10.067], [4.861, 2.137, 6.518], [2.404, 6.354, 6.258], [0.125, 1.775, 7.511], [9.837, 9.425, 10.252], [1.341, 10.381, 5.964], [5.27, 7.155, 8.135], [6.27, 3.005, 6.53], [5.158, 4.375, 8.378], [3.731, 2.866, 10.442], [2.665, 1.682, 10.794], [9.118, 9.062, 12.747], [3.773, 2.955, 5.611], [7.704, 4.504, 8.414], [5.991, 9.2, 12.644], [5.687, 4.021, 13.577], [3.962, 6.274, 5.89], [1.108, 8.76, 7.999], [2.413, 8.15, 10.082], [6.443, 4.4, 7.383], [5.823, 9.786, 6.433], [7.312, 9.922, 5.844], [7.649, 0.211, 10.382], [1.628, 7.661, 5.663], [6.27, 5.174, 12.567], [7.295, 1.742, 10.774], [0.986, 2.712, 8.491], [5.941, 8.342, 8.991], [6.418, 5.698, 6.391], [5.719, 9.681, 8.062], [3.293, 0.151, 10.877], [1.207, 9.441, 12.05], [4.353, 1.982, 8.069], [0.433, 1.247, 6.007], [5.031, 0.62, 5.96], [8.786, 10.09, 6.397], [10.162, 9.836, 11.796], [5.19, 8.321, 10.382], [3.57, 8.453, 12.342], [1.553, 7.498, 8.901], [9.752, 8.802, 6.134], [9.444, 0.815, 5.545], [1.853, 4.984, 5.568], [9.977, 1.658, 15.516], [0.119, 5.254, 10.087], [5.101, 8.042, 11.967], [6.852, 1.604, 12.309], [0.167, 3.523, 13.01], [0.529, 1.969, 12.893], [6.099, 2.219, 9.816], [0.121, 3.906, 9.138], [8.699, 10.322, 8.012], [7.552, 8.306, 9.284], [6.589, 4.675, 11.005], [7.662, 5.655, 13.202], [0.253, 6.664, 9.304], [1.542, 1.738, 9.652], [2.088, 3.343, 7.502], [1.273, 5.3, 11.203], [8.458, 9.66, 9.446], [4.819, 2.982, 9.229], [8.419, 2.848, 10.453], [2.043, 1.883, 12.269], [5.295, 6.881, 6.533], [5.309, 6.501, 12.365], [7.805, 0.588, 22.344], [7.477, 9.338, 20.531], [1.331, 5.243, 13.185], [5.712, 2.426, 18.04], [2.972, 4.439, 13.825], [10.246, 0.593, 22.294], [4.949, 9.345, 20.335], [6.036, 7.613, 18.676], [10.365, 9.392, 17.966], [1.115, 4.088, 20.82], [2.554, 4.087, 22.346], [4.996, 7.593, 22.293], [8.951, 5.839, 21.92], [6.198, 4.22, 18.747], [7.805, 4.088, 22.349], [2.228, 2.338, 20.532], [9.568, 2.348, 18.316], [8.521, 7.408, 13.843], [3.669, 0.888, 17.925], [6.659, 2.088, 14.369], [8.676, 6.582, 17.946], [2.555, 0.588, 22.346], [1.228, 8.574, 16.485], [10.119, 6.13, 13.735], [9.152, 4.225, 18.569], [7.477, 2.34, 20.533], [3.7, 5.838, 21.921], [3.701, 9.337, 21.92], [6.365, 4.09, 20.821], [0.687, 0.728, 18.628], [7.309, 7.727, 16.854], [5.608, 9.594, 14.722], [2.227, 9.338, 20.532], [1.183, 3.935, 18.722], [8.478, 9.16, 17.882], [5.662, 2.778, 15.985], [2.786, 2.622, 15.773], [3.596, 5.89, 16.338], [5.895, 9.39, 16.714], [0.566, 7.481, 18.724], [6.742, 7.891, 14.76], [2.315, 2.509, 17.698], [1.114, 0.589, 20.821], [8.951, 2.339, 21.922], [10.246, 4.094, 22.29], [10.2, 2.346, 20.336], [3.686, 8.865, 15.17], [7.806, 7.588, 22.346], [1.115, 7.589, 20.818], [8.95, 9.338, 21.92], [2.555, 7.587, 22.344], [10.199, 9.348, 20.334], [10.199, 5.847, 20.335], [4.689, 9.637, 18.305], [8.717, 2.43, 14.752], [3.937, 3.757, 17.755], [4.083, 4.092, 15.412], [2.227, 5.837, 20.532], [5.003, 5.849, 18.118], [6.365, 7.589, 20.82], [6.1, 0.526, 18.768], [6.364, 0.588, 20.82], [6.23, 5.99, 16.655], [7.478, 5.838, 20.534], [10.246, 7.594, 22.291], [3.548, 7.916, 17.748], [3.7, 2.338, 21.922], [4.95, 2.344, 20.338], [4.995, 4.093, 22.293], [4.996, 0.59, 22.292], [4.949, 5.847, 20.336], [0.473, 5.643, 16.711], [2.714, 7.642, 16.029], [7.805, 0.2, 16.935], [0.196, 2.643, 16.627], [10.17, 5.745, 18.267], [0.622, 1.299, 14.368], [9.051, 7.668, 15.659], [9.067, 4.388, 13.666], [4.843, 0.9, 14.058], [2.963, 1.283, 14.515], [0.174, 6.886, 15.404], [7.759, 2.033, 17.645], [9.707, 0.351, 16.415], [7.26, 0.225, 14.764], [5.112, 0.535, 12.243], [7.638, 10.293, 12.838], [1.992, 6.829, 14.55]]}, "run_times": ["melt and quench of 2 cells with the learned potential PET-MAD, 64 runs (161 atoms): 2,930 to 5,419 s each on 4 vCPUs (AMD EPYC, Intel Xeon).", "r²SCAN relaxation, 127 runs (161 atoms): 95 to 744 s each on 16 vCPUs (AMD EPYC, Intel Xeon).", "HSE06 single point, 4 runs (161 atoms): 447 to 603 s each on 16 vCPUs (AMD EPYC, Intel Xeon)."]}